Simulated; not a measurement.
{"film": "amorphous In–Zn oxide (In:Zn = 5:1)", "defect": "two H in an oxygen vacancy", "method": "Plane-wave PAW DFT in VASP 6.6.1, with the potentials In_d, Ga_d_GW, Zn, O and H, at 450 eV, in a periodic amorphous cell of about 72 metal atoms, made self-consistent at the one k-point (¼, ¼, ¼). Each run begins with a rough one in PBEsol, which in a charged cell gives a BRMIX warning, as it starts from neutral atoms. Every run is a single point at a structure that r²SCAN relaxed in our DFT code, in a cell that a learned potential had quenched. A defect's structure is a minimum from a search about one site. It needn't be the lowest there, nor its charge the stable one. The cell has one defect for about 100 O, and a uniform background cancels any charge. Its O are matched to the perfect film's by the least movement, which also names any vacant site, and a distance from the defect is from the nearest of that site and its H. r²SCAN and LAK are meta-GGAs, and HSE06 is a screened hybrid. A quadrupole coupling, as NMR sees it, is C_Q = eQV_zz/h, where V_zz is the largest principal value in size of the electric field gradient at the nucleus, with the atoms at rest and no spin. η is that tensor's asymmetry, from 0 to 1, and near 1 the sign of C_Q means little. Q is 2.85783 for ²H, −25.58 for ¹⁷O, 772 for ¹¹⁵In, 107 for ⁷¹Ga and 122 for ⁶⁷Zn, in mb (Pyykkö, Mol. Phys. 116, 1328, 2018), the last good to 8%. The cores are frozen, so their polarisation is left out. The atoms described are any H, any hydroxyl's O, the nearest metal to any H on metal and, where electrons are trapped, the nearby metal or pair of metals whose spheres gain most s electrons in r²SCAN. Beside an H, those must also match the metals that hold the electrons in our DFT code. If that leaves no O or no metal, the most changed one is added, which is that within 4 Å whose 1s level the defect moves most, up or down. In, Ga and Zn count as bonded to O within 2.65, 2.35 and 2.5 Å, and to H within 2.45, 2.2 and 2.25, and H to O within 1.3.", "film's_making": "The film is modelled by 7 cubic, periodic and stoichiometric cells of 174 atoms, with no surface and no hydrogen of their own. A learned potential cooled each from a melt, at 30 K/ps from 1,900 to 700 K, at no pressure. Most compositions were cooled more slowly, but those like this one then tend to crystallise. 1 more of this film's cells was dropped for beginning to crystallise. r²SCAN relaxed the cells to zero pressure, though a cube keeps a shear stress of about 1 GPa, and aged them: it put a vacancy (neutral, and +2) or a proton at each O, or a hydride beside each metal atom, relaxed, undid that and relaxed again, and kept any form that was over 0.04 eV lower with no O–O or metal–metal bond. A wider search can still find lower ones. A sputtered or ALD film isn't made so, and its structure may differ.", "known_errors": "Against PySCF's r²SCAN with all electrons in 11 small molecules, the gradients at In, Ga and Zn were on average 10 to 12% too small with the usual potentials, and 2 to 4% with semicore ones, which free the next s and p shells. With either they were about 4% too small at O, and 3% too large at H. In four cells of amorphous InGaZnO₄, semicore potentials raised In's by 10%, Ga's by 9% and Zn's by 4%. No value here is corrected for that. In five defects' cells with the usual potentials, a cutoff of 600 eV or four k-points moved an element's in r²SCAN by under 1% on average. No larger cell was tried, and no second code has repeated a film.", "lab_check": "Against seven measured couplings of Zn, Ga and O in crystalline oxides and hydroxides, r²SCAN's median miss was 20%, which misses our bar of 15%, LAK's 20% and HSE06's 18%. r²SCAN's were 20 to 26% too small at three Ga, 43% at the one Zn, and up to 17% too large at three O. With semicore potentials, which we tried afterwards, its median miss was 18%. We found none at In or H, or in a film.", "series": "Quadrupole couplings: pairs of H in oxygen vacancies in amorphous In–Zn oxide (In:Zn = 5:1)", "cell": {"name": "cell 3, site 164", "atoms_with_no_defect": "In60 Zn12 O102", "side_Å": 13.24, "film's_density_g/cm³": 6.63}, "charge": "0", "hydrogen_is": "two H on metals", "metals_about_the_vacant_site_in_the_perfect_film": "In2Zn", "atoms_within_4_Å_of_the_defect_or_described_below,_by_their_numbers_in_this_cell,_xyz_in_Å": "the vacant site: 2.74 -0.49 -2.74; H 173: 0.00 0.00 0.00; H 174: 2.83 -0.24 -2.82; Zn 60: 4.21 -0.19 -3.84; In 45: -0.53 -1.65 -0.35; In 38: 2.11 1.45 -1.92; O 164: 0.19 1.94 -1.13; In 39: -1.77 1.44 -0.04; In 28: 2.00 -2.49 -3.91; O 101: 1.71 -1.78 0.65; O 83: -2.44 -0.57 -0.79; O 110: 0.87 -2.41 -2.14; O 99: -1.45 1.24 2.02; O 171: 1.02 1.69 -3.73; O 145: 5.24 1.26 -2.70; O 103: 3.64 1.02 -5.27; O 153: -0.81 -2.13 1.77; O 126: 3.38 1.07 -0.30; O 90: 3.89 -2.36 -4.64; O 78: 4.94 -1.57 -1.15; In 11: 2.63 0.02 1.34; In 21: -0.31 -0.33 2.95; O 74: 1.13 -1.08 -5.25; O 131: 1.32 0.89 2.67; Zn 67: 5.06 -2.71 -2.84; In 51: 1.59 1.06 -5.59; In 33: 5.47 0.40 -0.77; O 85: 5.99 -1.15 -3.74; In 24: 2.33 -3.27 -0.69; O 135: 3.31 -3.95 -2.42; Zn 62: 0.49 3.52 0.09; O 157: 2.87 3.36 -2.63; In 10: -0.98 1.91 -3.12; O 149: -1.47 -0.15 -3.54; O 108: -2.58 2.17 -1.83; O 112: -1.36 -3.50 -0.94; O 130: -1.39 3.55 0.69", "about_this_form": ["This form is a minimum in r²SCAN, but not in HSE06. Relaxing it in HSE06 in our DFT code led to another structure, with a move of 0.6 Å. All values here, HSE06's included, are at r²SCAN's structure."], "nuclei": [{"nucleus": "²H of atom 173", "is": "an H on metal", "neighbours_(and_how_many_O_each_metal_has)": "In at 1.77 Å (5 O), In at 2.28 Å (6 O); nearest O at 2.25 and 2.55 Å", "C_Q_MHz": {"r²SCAN": 0.046, "LAK": 0.048, "HSE06": 0.046}, "η": {"r²SCAN": 0.39, "LAK": 0.4, "HSE06": 0.4}}, {"nucleus": "²H of atom 174", "is": "an H on metal", "neighbours_(and_how_many_O_each_metal_has)": "Zn at 1.72 Å (4 O), In at 2.05 Å (4 O); nearest O at 2.79 and 2.85 Å", "C_Q_MHz": {"r²SCAN": 0.039, "LAK": 0.04, "HSE06": 0.042}, "η": {"r²SCAN": 0.6, "LAK": 0.61, "HSE06": 0.6}}, {"nucleus": "¹⁷O of atom 157", "is": "the most changed O within 4 Å", "neighbours_(and_how_many_O_each_metal_has)": "In at 2.17 Å (4 O), In at 2.18 Å (5 O), In at 2.19 Å (6 O), In at 2.33 Å (6 O)", "from_the_defect_Å": 3.61, "in_the_perfect_film": "In at 2.11 Å (5 O), In at 2.18 Å (6 O), In at 2.21 Å (5 O), In at 2.46 Å (6 O)", "moved_from_there_Å": 0.21, "in_the_perfect_film_in_r²SCAN": {"C_Q_MHz": 3.43, "η": 0.23}, "C_Q_MHz": {"r²SCAN": 2.27, "LAK": 2.13, "HSE06": 2.42}, "η": {"r²SCAN": 0.67, "LAK": 0.7, "HSE06": 0.64}}, {"nucleus": "¹¹⁵In of atom 45", "is": "the nearest metal to an H on metal", "neighbours": "O at 2.11, 2.19, 2.24, 2.39 and 2.45 Å; H at 1.77 Å; nearest metal In at 3.30 Å", "from_the_defect_Å": 1.77, "in_the_perfect_film": "O at 2.10, 2.14, 2.17, 2.20 and 2.23 Å; nearest metal In at 3.22 Å", "moved_from_there_Å": 0.12, "in_the_perfect_film_in_r²SCAN": {"C_Q_MHz": 139, "η": 0.34}, "C_Q_MHz": {"r²SCAN": -397, "LAK": -398, "HSE06": -421}, "η": {"r²SCAN": 0.15, "LAK": 0.14, "HSE06": 0.15}}, {"nucleus": "⁶⁷Zn of atom 60", "is": "the nearest metal to an H on metal", "neighbours": "O at 1.96, 2.03, 2.12 and 2.34 Å; H at 1.72 Å; nearest metal Zn at 2.85 Å", "from_the_defect_Å": 1.72, "in_the_perfect_film": "O at 1.93, 1.97, 2.04, 2.12 and 2.36 Å; nearest metal Zn at 2.81 Å", "moved_from_there_Å": 0.09, "in_the_perfect_film_in_r²SCAN": {"C_Q_MHz": 17.0, "η": 0.46}, "C_Q_MHz": {"r²SCAN": -13.0, "LAK": -13.3, "HSE06": -13.3}, "η": {"r²SCAN": 0.83, "LAK": 0.86, "HSE06": 0.89}}], "other_atoms_within_4_Å": {"columns": "the atom (and its neighbours), its distance from the defect in Å, C_Q in MHz in the perfect film in r²SCAN, the same here in r²SCAN, LAK and HSE06, and η here in r²SCAN", "rows": ["In 38 (4 O and 1 H, was 5 O) 2.05 161 -224 -223 -238 0.47", "O 164 (In3Zn) 2.25 -3.08 4.42 4.30 4.70 0.53", "In 39 (6 O and 1 H, was 6 O) 2.28 -269 -286 -284 -299 0.87", "In 28 (5 O, was 6 O) 2.43 -187 -298 -296 -316 0.56", "O 101 (In4) 2.55 3.73 -3.45 -3.23 -3.65 0.82", "O 83 (In4) 2.62 4.83 3.19 3.00 3.36 0.40", "O 110 (In4) 2.75 3.58 3.42 3.15 3.58 0.83", "O 99 (In4) 2.78 1.66 1.74 1.67 1.79 0.19", "O 171 (In4) 2.79 2.23 2.22 1.98 2.34 0.61", "O 145 (In3Zn) 2.85 1.74 1.45 1.37 1.53 0.83", "O 103 (InZn3) 2.87 -2.73 2.48 2.41 -2.58 0.97", "O 153 (In4) 2.88 1.47 -1.86 -1.76 -1.93 0.33", "O 126 (In3, was In4) 2.89 2.96 4.22 3.91 4.45 0.50", "O 90 (In2Zn2) 2.91 -2.87 3.27 3.00 3.52 0.91", "O 78 (In2Zn) 2.92 -4.12 4.41 -4.04 4.73 0.94", "In 11 (5 O) 2.95 -163 -155 -154 -165 0.89", "In 21 (5 O) 2.98 289 269 266 280 0.41", "O 74 (In4) 3.04 -1.87 2.13 2.04 2.20 0.81", "O 131 (In3) 3.11 3.89 4.10 3.76 4.36 0.56", "Zn 67 (5 O) 3.21 -11.2 -11.2 -11.5 -11.5 0.43", "In 51 (5 O) 3.31 -156 -195 -194 -205 0.91", "In 33 (5 O) 3.40 -218 -240 -240 -255 0.55", "O 85 (In2Zn2) 3.42 3.15 3.53 3.30 3.71 0.14", "In 24 (5 O) 3.48 305 309 304 325 0.58", "O 135 (In4Zn) 3.52 -2.61 -1.81 -1.74 -1.88 0.08", "Zn 62 (4 O) 3.56 -14.0 -15.1 -15.3 -15.7 0.11", "In 10 (6 O) 3.79 295 209 209 217 0.82", "O 149 (In3) 3.83 5.13 4.98 4.58 5.25 0.41", "O 108 (In3) 3.84 5.42 5.57 5.10 5.91 0.43", "O 112 (In3) 3.87 2.58 3.03 2.73 3.19 0.88", "O 130 (In3Zn) 3.88 1.88 1.66 1.56 1.72 0.55"]}, "run_times": ["r²SCAN ground state, with core levels and field gradients, in VASP, 2 runs (174 to 175 atoms): 472 to 604 s each on 16 vCPUs (AMD EPYC).", "LAK ground state, with core levels and field gradients, in VASP (175 atoms): 816 s on 16 vCPUs (AMD EPYC).", "HSE06 ground state, with core levels and field gradients, in VASP (175 atoms): 3,342 s on 16 vCPUs (AMD EPYC)."]}